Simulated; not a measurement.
{"formula": "Cs4KI5", "space_group": "I4/mmm", "property": "refractive index and optical absorption", "method": {"name": "r²SCAN with spin–orbit coupling, by independent particles, with the shift that would give HSE06's gap without the coupling, and without excitons, local fields or phonons", "program": "dft", "known_error": "In our tests it missed 15 measured gaps of compounds of Tl, Pb or Bi by 0.4 eV on average, mostly too low, and eight refractive indices were 4% too high."}, "notes": ["Each transition is smeared by 0.1 eV, which limits how well an onset is placed.", "The onsets rest on HSE06's gap, which is too narrow in such halides, and leave out excitons, which lower a real edge and so take back part of that error. In our tests on five, that gap lay from 1.5 eV under the measured edge of absorption to 0.3 above it.", "The remaining notes are on the crystal's structure and ground state.", "The gap of a halide in r²SCAN+rVV10 is typically 25 to 35% too narrow, by our tests.", "With spin–orbit coupling a gap in r²SCAN+rVV10 is usually too narrow, so it needn't be nearer the real one than the gap without."], "values": {"refractive_index_at_long_wavelengths": 1.7, "electronic_permittivity": 2.9, "refractive_index_at_589_nm": 1.74, "birefringence_at_long_wavelengths": 0.0, "birefringence_at_589_nm": 0.0, "abbe_number": 26, "onset_of_direct_absorption_at_1_per_μm_eV": 4.62, "onset_above_band_gap_eV": 0.04, "onset_of_direct_absorption_at_10_per_μm_eV": 5.22, "direct_absorption_at_589_nm_per_μm": 0, "efficiency_of_an_ideal_solar_cell_0.5_μm_thick_by_direct_absorption_percent": 0.0}, "structure": {"cell": {"a": 5.36, "c": 37.693}, "sites": [["Cs", "4e", 0, 0, 0.1977], ["Cs", "4e", 0, 0, 0.4011], ["K", "2a", 0, 0, 0], ["I", "2b", 0, 0, 0.5], ["I", "4e", 0, 0, 0.0946], ["I", "4e", 0, 0, 0.2994]], "relaxed_in": "r²SCAN+rVV10", "starting_structure": "a calculated one from the Alexandria database"}, "ground_state": {"method": "r²SCAN+rVV10", "program": "dft", "energy_above_hull_meV_per_atom": 47, "magnetic_order": "none"}, "notes_on_the_results": {"notes": ["Every transition is moved up by 0.40 eV, which without the coupling would make the least direct gap 4.89 eV, as in HSE06. The coupling narrows r²SCAN's least direct gap by 0.31 eV, to 4.19 eV, which the shift makes 4.58 eV. It narrows r²SCAN's band gap by 0.31 eV, and the same change turns the 4.89 eV in HSE06 into 4.58 eV.", "The polarisations' onsets lie close together: their spread, from where one reaches 1 per μm to where all do, is 0.01 eV.", "Up to 12 eV, the mean ε₂, smoothed by 0.1 eV, has peaks of 3.7 at 6.8 eV and 4.5 at 8.2 eV.", "Without the coupling, by the same functional and shift, absorption would reach 1 per μm at 4.90 eV, which is 0.01 eV above its band gap of 4.89 eV; the index at 589 nm would be 1.74; the Abbe number would be 26.7; a film's efficiency would be 0.0%."]}, "run_times": {"this_property": ["r²SCAN single point, 2 runs (10 atoms): 10 s (25 k-points) and 20 s (81 k-points) on 4 vCPUs (Intel Xeon).", "r²SCAN single point with band energies, 2 runs (10 atoms, 25 k-points): 11 s (bands at 3 k-points) and 31 s (bands at 29 k-points) on 4 vCPUs (Intel Xeon).", "HSE06 single point with band energies (10 atoms, 25 k-points, bands at 4 k-points): 29 s on 16 vCPUs (Intel Xeon).", "r²SCAN+SOC single point with band energies (10 atoms, 25 k-points, with a search for the band edges over many further k-points): 15 s on 16 vCPUs (Intel Xeon).", "r²SCAN+SOC single point with independent-particle optics (10 atoms, 25 k-points, 1,600-point k-mesh for the optics, 304 bands): 15 min on 16 vCPUs (Intel Xeon).", "r²SCAN single point with independent-particle optics (10 atoms, 25 k-points, 1,600-point k-mesh for the optics, 152 bands): 71 s on 16 vCPUs (Intel Xeon).", "r²SCAN single point with independent-particle optics (10 atoms, 49 k-points, 152 bands, k·p interpolation between the k-points): 1.7 min on 4 vCPUs (Intel Xeon).", "Together these used 4.6 vCPU-hours."]}}